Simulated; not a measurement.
{"formula": "LiAgPuBr6", "space_group": "P-31c", "property": "refractive index and optical absorption", "method": {"name": "r²SCAN+rVV10 by independent particles, moved to HSE06's gap, without excitons, local fields, phonons or spin–orbit coupling", "program": "dft", "known_error": "We have no test on magnets, and in our tests on 54 other crystals with direct gaps over 1.2 eV, it missed the refractive index measured below the gap by 3% on average."}, "notes": ["Spin–orbit coupling, which is left out, splits a partly filled f shell, and may change the gap and this spectrum markedly.", "The onsets share the error of HSE06's gap. We have no test on such magnets, and in our tests on four magnetic dioxides of actinides HSE06 missed the measured gap by 0.3 eV on average.", "The remaining notes are on the crystal's structure and ground state.", "A partly filled 5f shell has several states in r²SCAN, and a calculation can end in one that is up to 0.1 eV per atom above the lowest, with another gap and another ranking of the magnetic orders.", "r²SCAN puts the filled 5f levels of plutonium too high and the empty ones too low, so the real gap may be much wider than r²SCAN's, as it was by 1.5 to 2 eV in our tests of three dioxides.", "r²SCAN+rVV10 can choose the wrong magnetic order, or give one to a crystal that really has none."], "caution": "Some of these results are doubtful; see the notes after them.", "values": {"refractive_index_at_long_wavelengths": 2.17, "electronic_permittivity": 4.71, "refractive_index_at_589_nm": 2.39, "refractive_index_at_589_nm_by_polarisation": {"across c": 2.34, "along c": 2.51}, "birefringence_at_long_wavelengths": 0.058, "birefringence_at_589_nm": 0.162, "abbe_number": null, "onset_of_direct_absorption_at_1_per_μm_eV": 1.62, "onset_above_band_gap_eV": 0.11, "onset_of_direct_absorption_at_10_per_μm_eV": 1.96, "direct_absorption_at_589_nm_per_μm": 13, "efficiency_of_an_ideal_solar_cell_0.5_μm_thick_by_direct_absorption_percent": 27.7}, "structure": {"cell": {"a": 6.81, "c": 12.769}, "sites": [["Li", "2c", "1/3", "2/3", 0.25], ["Ag", "2b", 0, 0, 0], ["Pu", "2d", "2/3", "1/3", 0.25], ["Br", "12i", 0.0035, 0.3472, 0.1246]], "relaxed_in": "r²SCAN+rVV10", "starting_structure": "a calculated one from the Alexandria database"}, "ground_state": {"method": "r²SCAN+rVV10", "program": "dft", "energy_above_hull_meV_per_atom": 10, "magnetic_order": "ferromagnetic"}, "notes_on_the_results": {"notes": ["Every transition is moved up by 0.99 eV, which makes the least direct gap 1.58 eV, as in HSE06. The band gap in HSE06 is 1.50 eV, and without phonons nothing is absorbed between the two.", "The transition across r²SCAN+rVV10's least direct gap, at M, is weak: its Kane energy 2|p|²/m is 0.01 eV, as a mean over polarisations (0.02 across c and 0.00 along c). No transition at that point up to 3.0 eV higher has a mean Kane energy of 1 eV.", "The polarisations' onsets lie close together: their spread, from where one reaches 1 per μm to where all do, is 0.05 eV.", "Up to 9 eV, the mean ε₂, smoothed by 0.1 eV, has peaks of 2.8 at 2.2 eV, 1.8 at 3.5 eV, 1.8 at 4.1 eV and 3.2 at 5.5 eV.", "Light of 589 nm lies above the direct gap, so the index there is the real part of a complex one, which we haven't tested and which can change fast with the wavelength. The mean index doesn't rise from 656 nm to 486, where it is 2.59 and 1.99, so it has no Abbe number.", "Sunlight (AM1.5G) offers 28.9 mA/cm² above the band gap of 1.50 eV, of which a film 500 nm thick on a mirror, with no reflection at its front, absorbs 25.1 by direct transitions. With only the radiative loss of a perfect absorber with that gap, a film's efficiency would be 27.7%. That is as uncertain as the absorption near the edge.", "The shift exceeds the gap that it corrects, so the strength of the absorption near the edge is uncertain. Where that absorption is strong, the index is uncertain too, even at long wavelengths. In a magnet one shift for all transitions is crude, and those within an ion's own shell, which colour many such crystals, are missing. With Pu, spin–orbit coupling could lower the edge by anything from almost nothing to about 1.2 eV, and no value from this spectrum is corrected for that. If p, d or f levels of Pu form a band edge, spin–orbit coupling mixes them, which can brighten a weak or forbidden transition, though not one that parity forbids. r²SCAN+rVV10 misplaces the f levels of Pu, so the transitions from or to them are unreliable.", "The remaining notes are on the crystal's structure and ground state.", "The ground state's moments on plutonium are the spins alone, without the orbital moments that spin–orbit coupling brings. The real moments on plutonium, and their order, may be quite different, or they may vanish."]}, "run_times": {"this_property": ["HSE06 single point with band energies (18 atoms, 18 k-points, bands at 3 k-points, spin-polarised): 12 min on 16 vCPUs (Intel Xeon).", "HSE06 single point with band energies (18 atoms, 18 k-points, bands at 3 k-points, spin-polarised): 18 min on 32 vCPUs (Intel Xeon).", "PBEsol+U single point, 2 runs (18 atoms, 12 k-points, spin-polarised): 79 s to 2.9 min each on 4 vCPUs (Intel Xeon).", "PBEsol+U search for the lowest filling of the orbitals (18 atoms, 12 k-points, spin-polarised, light settings): 12 min on 4 vCPUs (Intel Xeon).", "r²SCAN+rVV10 single point with independent-particle optics, 2 runs (18 atoms, 96 k-points, spin-polarised): 99 s (1 k-point for the optics, 53 empty bands) and 9.5 min (115 empty bands, k·p interpolation between the k-points) on 16 vCPUs (Intel Xeon).", "Together these used 17 vCPU-hours."]}}